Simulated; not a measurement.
{"material": "amorphous Ta₀.₆Nb₀.₄O₂.₅ on Si₃Ge", "family": "amorphous insulators on silicon, germanium and other cubic channels", "design": {"channel": "Si3Ge", "host": "Ta", "guest": "Nb", "share": 0.4, "nitrogen": 0}, "what": "one periodic stack of amorphous Ta₀.₆Nb₀.₄O₂.₅ and Si₃Ge(001), with two interfaces", "formula": "Nb13Ta19Ge24O96Si64", "method": "A stack is periodic, with two abrupt interfaces on Si₃Ge(001), and has no native oxide, interlayer, hydrogen or fixed charge. The insulator has just enough extra anions to take the electrons of the faces' cut bonds. The channel is an unstrained, ordered cell of eight atoms, and not a random alloy. The insulator was melted and quenched between the faces by the learned potential PET-MAD, with every mass set to 25 u, under restraints that keep the channel whole, its back bonds free of anions, the anions apart and the film unpolarised. Then r²SCAN relaxed it for up to about eight steps at one k-point, with the channel's inner planes held, and lined up the two sides by the potentials at their atoms. The insulator's edges are medians over 6 cells of the glass alone, which PET-MAD quenched and r²SCAN relaxed. They are from PBE0 with 1/ε∞ of exact exchange, in one snapshot of PET-MAD's zero-point and 300 K vibrations. The channel's edges are HSE06's at r²SCAN's lattice, with the valence edge raised as spin–orbit coupling raises r²SCAN's. The code is our DFT code, but for the channel's lattice and spin–orbit shift and the glass's ε∞, which are VASP's.", "check_against_measurements": {"summary": "This method failed its check, against internal photoemission from one group on 12 channels and photoemission from seven groups on silicon. Between channels, a change in the insulator's conduction edge over the channel's valence edge was 0.68 eV off (root mean square), where 0.5 was allowed and predicting no change gives 0.70. A change of insulator was 0.69 eV off for electrons, against 0.64, and 0.87 for holes, against 0.92. Without silica, both were about twice as far off as predicting no change. Against internal photoemission, the conduction edges of insulators other than silica lay 0.5 eV too low on silicon, on average, and 0.5 eV too high on germanium. Barriers for holes were 0.7 eV too high on average, and Al₂O₃'s and HfO₂'s on silicon 0.9 to 2.3 eV too high. Nine of the alloy channels weren't compared, SiGe among them. The channel's gap, which the barrier for electrons subtracts, is unchecked, as are the density, the permittivity and the bonds.", "properties": {}}, "caveats": ["The potential feels no long-range field, and it sets where the ions near the interface end up, and so the interface's dipole. Melting eight pairs again in r²SCAN moved their mean barriers by up to 0.7 eV, and the standard errors leave that out.", "A stack has a gap if r²SCAN gives it over 0.3 eV at its one k-point. The others are averaged in, and the mean is unsound if they are the majority.", "By our own rule, a cell is partly crystallised if its cations' strongest Bragg peak is over half a perfect crystal's. Glassy ones have 0.15 to 0.4 of it, and some lie between.", "The hybrid's gaps of these glasses can miss those of real films by about 2 eV either way. Silica's is 9.9 eV against a measured 8.9 (Afanas'ev and Stesmans, 2000)."], "against_photoemission": "This very pair wasn't compared. In the check's Ta₂O₅ on Si, the barrier for holes is 0.53 eV above one group's measured value. This design may miss by another amount.", "this_stack": {"electron_barrier_ev": 0.842, "hole_barrier_ev": 3.672, "r2scan_gap_at_one_k_point_ev": 0.443}, "mean_of_all_stacks": {"electron_barrier_ev": 0.557, "hole_barrier_ev": 3.958, "percent_with_a_gap": 70.0}, "partly_crystallised": false, "strongest_bragg_peak_of_the_cations": 0.254, "mean_atom_of_the_channel_faces": {"bonds_to_insulator_anions": 2.062, "bonds_to_insulator_cations": 0.0, "bonds_along_the_face": 0.0, "share_with_under_four_bonds": 0.062}, "largest_force_left_ev_angstrom": 0.097, "quench_ps": 13.8, "structure_from_learned_potential": {"lattice_angstrom": [[10.99, 0.0, 0.0], [0.0, 10.99, 0.0], [0.0, 0.0, 34.643]], "sites_fractional": [["Si", 0.9619, 0.9664, 0.3958], ["Si", 0.2667, 0.27, 0.3857], ["Si", 0.9991, 0.4984, 0.389], ["Si", 0.2008, 0.6989, 0.3999], ["Si", 0.5095, 0.9925, 0.4008], ["Si", 0.8062, 0.2936, 0.4037], ["Si", 0.4745, 0.4407, 0.4104], ["Si", 0.8166, 0.7483, 0.4211], ["Ge", 0.1176, 0.3693, 0.3505], ["Si", 0.3833, 0.1146, 0.3585], ["Ge", 0.1119, 0.8577, 0.3581], ["Si", 0.3755, 0.6122, 0.3641], ["Ge", 0.6295, 0.3725, 0.3639], ["Si", 0.8762, 0.1317, 0.3615], ["Ge", 0.6224, 0.8604, 0.3587], ["Si", 0.8649, 0.636, 0.3607], ["Si", 0.9922, 0.239, 0.3157], ["Ge", 0.2457, 0.9944, 0.3193], ["Si", 0.9909, 0.7438, 0.3163], ["Ge", 0.2563, 0.5061, 0.3169], ["Si", 0.5041, 0.249, 0.3194], ["Ge", 0.746, 0.0013, 0.3198], ["Si", 0.4892, 0.7422, 0.3195], ["Ge", 0.7439, 0.5033, 0.3198], ["Si", 0.1236, 0.1264, 0.2776], ["Si", 0.3764, 0.3736, 0.2776], ["Si", 0.1236, 0.6264, 0.2776], ["Si", 0.3764, 0.8736, 0.2776], ["Si", 0.6236, 0.1264, 0.2776], ["Si", 0.8764, 0.3736, 0.2776], ["Si", 0.6236, 0.6264, 0.2776], ["Si", 0.8764, 0.8736, 0.2776], ["Si", 0.9986, 0.0014, 0.2388], ["Si", 0.2514, 0.2486, 0.2388], ["Si", 0.9986, 0.5014, 0.2388], ["Si", 0.2514, 0.7486, 0.2388], ["Si", 0.4986, 0.0014, 0.2388], ["Si", 0.7514, 0.2486, 0.2388], ["Si", 0.4986, 0.5014, 0.2388], ["Si", 0.7514, 0.7486, 0.2388], ["Ge", 0.1236, 0.3736, 0.1992], ["Si", 0.3764, 0.1264, 0.1992], ["Ge", 0.1236, 0.8736, 0.1992], ["Si", 0.3764, 0.6264, 0.1992], ["Ge", 0.6236, 0.3736, 0.1992], ["Si", 0.8764, 0.1264, 0.1992], ["Ge", 0.6236, 0.8736, 0.1992], ["Si", 0.8764, 0.6264, 0.1992], ["Si", 0.9986, 0.2486, 0.1586], ["Ge", 0.2514, 0.0014, 0.1586], ["Si", 0.9986, 0.7486, 0.1586], ["Ge", 0.2514, 0.5014, 0.1586], ["Si", 0.4986, 0.2486, 0.1586], ["Ge", 0.7514, 0.0014, 0.1586], ["Si", 0.4986, 0.7486, 0.1586], ["Ge", 0.7514, 0.5014, 0.1586], ["Si", 0.1236, 0.1264, 0.119], ["Si", 0.3764, 0.3736, 0.119], ["Si", 0.1236, 0.6264, 0.119], ["Si", 0.3764, 0.8736, 0.119], ["Si", 0.6236, 0.1264, 0.119], ["Si", 0.8764, 0.3736, 0.119], ["Si", 0.6236, 0.6264, 0.119], ["Si", 0.8764, 0.8736, 0.119], ["Si", 0.0056, 0.9967, 0.0795], ["Si", 0.2467, 0.2488, 0.0818], ["Si", 0.0018, 0.4986, 0.0808], ["Si", 0.2541, 0.746, 0.0783], ["Si", 0.4991, 0.9984, 0.0795], ["Si", 0.7545, 0.2455, 0.0804], ["Si", 0.5003, 0.4994, 0.0816], ["Si", 0.7423, 0.7587, 0.0816], ["Ge", 0.1143, 0.3597, 0.0408], ["Si", 0.3726, 0.127, 0.044], ["Ge", 0.1297, 0.8689, 0.037], ["Si", 0.3822, 0.6192, 0.04], ["Ge", 0.6213, 0.3672, 0.0437], ["Si", 0.8815, 0.1234, 0.0414], ["Ge", 0.6121, 0.8689, 0.0366], ["Si", 0.8781, 0.6373, 0.0483], ["Si", 0.0144, 0.2188, 0.9972], ["Ge", 0.244, 0.0224, 0.9975], ["Si", 0.9729, 0.7636, 0.0034], ["Ge", 0.2756, 0.4584, 0.006], ["Si", 0.4846, 0.2552, 0.005], ["Ge", 0.7709, 0.9825, 0.002], ["Si", 0.5211, 0.7109, 0.9964], ["Ge", 0.7403, 0.5212, 0.0125], ["O", 0.9088, 0.2286, 0.8097], ["Ta", 0.0627, 0.8316, 0.47], ["O", 0.4358, 0.7945, 0.6581], ["O", 0.3744, 0.5743, 0.7592], ["O", 0.9822, 0.5328, 0.7046], ["O", 0.1209, 0.1232, 0.9874], ["O", 0.635, 0.6211, 0.9892], ["Nb", 0.9175, 0.5437, 0.8641], ["O", 0.9522, 0.2644, 0.9578], ["O", 0.5833, 0.7223, 0.8817], ["Ta", 0.0229, 0.3404, 0.7845], ["O", 0.2478, 0.6772, 0.9172], ["Ta", 0.6409, 0.1343, 0.9266], ["O", 0.6787, 0.6958, 0.5214], ["O", 0.9098, 0.4013, 0.413], ["O", 0.5874, 0.5559, 0.6663], ["O", 0.367, 0.6171, 0.8513], ["O", 0.8153, 0.452, 0.6529], ["Ta", 0.7033, 0.5692, 0.6273], ["Nb", 0.9288, 0.3727, 0.6842], ["Ta", 0.5465, 0.9988, 0.8001], ["O", 0.3762, 0.2709, 0.6592], ["O", 0.4542, 0.7531, 0.4881], ["Ta", 0.3772, 0.6762, 0.8014], ["O", 0.8141, 0.6502, 0.834], ["Ta", 0.585, 0.2762, 0.7585], ["O", 0.4276, 0.9312, 0.4353], ["O", 0.0216, 0.4525, 0.9102], ["O", 0.6663, 0.8842, 0.8172], ["O", 0.5415, 0.4219, 0.7326], ["O", 0.4763, 0.3016, 0.5812], ["O", 0.765, 0.2466, 0.4463], ["Nb", 0.4462, 0.1826, 0.6255], ["O", 0.5221, 0.8988, 0.592], ["O", 0.3878, 0.3536, 0.9874], ["O", 0.3276, 0.5158, 0.6868], ["Nb", 0.5036, 0.8913, 0.6995], ["O", 0.5812, 0.9225, 0.5195], ["Ta", 0.8524, 0.3836, 0.9303], ["O", 0.0297, 0.6586, 0.8806], ["O", 0.6949, 0.4476, 0.5858], ["O", 0.5057, 0.9946, 0.7487], ["O", 0.3185, 0.8758, 0.7229], ["O", 0.6647, 0.9471, 0.6925], ["O", 0.5397, 0.9993, 0.9139], ["O", 0.9294, 0.3286, 0.7388], ["O", 0.3616, 0.8558, 0.8851], ["O", 0.877, 0.8649, 0.9898], ["O", 0.0208, 0.6885, 0.9658], ["Ta", 0.1384, 0.8422, 0.6919], ["Nb", 0.8953, 0.852, 0.6221], ["O", 0.5231, 0.3303, 0.4439], ["O", 0.4193, 0.8462, 0.799], ["O", 0.861, 0.2091, 0.6768], ["O", 0.4714, 0.1106, 0.4884], ["O", 0.4986, 0.5507, 0.4403], ["Nb", 0.1553, 0.8462, 0.5489], ["O", 0.4518, 0.0223, 0.6626], ["O", 0.9877, 0.4687, 0.8173], ["O", 0.6918, 0.711, 0.4432], ["O", 0.5262, 0.7271, 0.7221], ["O", 0.4597, 0.7423, 0.9553], ["O", 0.1253, 0.7213, 0.5164], ["O", 0.8529, 0.3531, 0.8711], ["O", 0.1499, 0.4324, 0.7522], ["Nb", 0.3737, 0.0144, 0.8994], ["O", 0.6134, 0.6756, 0.5947], ["O", 0.2138, 0.7449, 0.7951], ["Ta", 0.6617, 0.7231, 0.8351], ["O", 0.8067, 0.543, 0.9057], ["O", 0.3377, 0.0727, 0.6007], ["O", 0.2003, 0.7727, 0.4419], ["O", 0.1953, 0.4989, 0.964], ["Nb", 0.414, 0.6854, 0.9036], ["O", 0.0342, 0.8558, 0.59], ["O", 0.2611, 0.1213, 0.8728], ["O", 0.4761, 0.2241, 0.9102], ["O", 0.6554, 0.1327, 0.7985], ["O", 0.6273, 0.1752, 0.6355], ["O", 0.4502, 0.0638, 0.8404], ["O", 0.6018, 0.0855, 0.4236], ["O", 0.9842, 0.8345, 0.6706], ["O", 0.1595, 0.257, 0.8055], ["O", 0.9247, 0.7414, 0.4558], ["Nb", 0.7256, 0.1048, 0.6715], ["O", 0.4359, 0.2297, 0.7835], ["O", 0.6507, 0.187, 0.7178], ["O", 0.2811, 0.8083, 0.585], ["O", 0.56, 0.1647, 0.978], ["O", 0.0975, 0.9151, 0.7415], ["O", 0.1034, 0.585, 0.4102], ["Ta", 0.2432, 0.8959, 0.7706], ["O", 0.8304, 0.9976, 0.6399], ["Ta", 0.472, 0.5637, 0.7097], ["Ta", 0.1529, 0.5034, 0.7041], ["O", 0.7874, 0.8668, 0.5763], ["O", 0.2186, 0.9177, 0.6524], ["O", 0.5394, 0.5026, 0.5164], ["O", 0.6516, 0.2605, 0.5175], ["O", 0.0528, 0.939, 0.513], ["O", 0.561, 0.64, 0.8036], ["O", 0.2929, 0.9302, 0.5185], ["O", 0.7175, 0.1445, 0.8754], ["Ta", 0.3726, 0.9082, 0.6202], ["O", 0.7543, 0.0431, 0.9549], ["O", 0.6138, 0.3658, 0.8571], ["O", 0.7043, 0.3033, 0.9342], ["O", 0.3364, 0.3776, 0.4092], ["O", 0.8202, 0.6971, 0.6333], ["O", 0.8354, 0.8901, 0.4073], ["Ta", 0.1043, 0.595, 0.9294], ["O", 0.7006, 0.3517, 0.7896], ["O", 0.3053, 0.0086, 0.95], ["O", 0.2531, 0.042, 0.7959], ["O", 0.169, 0.6802, 0.7018], ["O", 0.3503, 0.3417, 0.85], ["O", 0.8426, 0.4695, 0.9773], ["Nb", 0.5882, 0.3796, 0.5498], ["Ta", 0.3073, 0.1888, 0.8232], ["Ta", 0.5748, 0.6442, 0.4803], ["O", 0.4569, 0.5177, 0.9147], ["Nb", 0.4754, 0.3714, 0.8845], ["O", 0.0328, 0.9698, 0.4379], ["Ta", 0.4362, 0.9395, 0.491], ["Nb", 0.7585, 0.256, 0.835], ["O", 0.0969, 0.3702, 0.6709], ["Ta", 0.6383, 0.8141, 0.5606], ["Nb", 0.6016, 0.2042, 0.4648]]}, "structure_after_r2scan": {"lattice_angstrom": [[10.99, 0.0, 0.0], [0.0, 10.99, 0.0], [0.0, 0.0, 34.643]], "sites_fractional": [["Si", 0.9749, 0.9684, 0.3933], ["Si", 0.2789, 0.2756, 0.3819], ["Si", 0.0063, 0.497, 0.3854], ["Si", 0.206, 0.6978, 0.3967], ["Si", 0.5181, 0.9917, 0.3973], ["Si", 0.8117, 0.2922, 0.3999], ["Si", 0.4823, 0.4536, 0.4038], ["Si", 0.8199, 0.7518, 0.415], ["Ge", 0.1226, 0.3654, 0.3483], ["Si", 0.3891, 0.1136, 0.3575], ["Ge", 0.1193, 0.8568, 0.3561], ["Si", 0.3814, 0.6148, 0.3627], ["Ge", 0.6367, 0.3718, 0.3621], ["Si", 0.8808, 0.1297, 0.3599], ["Ge", 0.6323, 0.8461, 0.3609], ["Si", 0.8737, 0.6342, 0.3588], ["Si", 0.9927, 0.2387, 0.3144], ["Ge", 0.2487, 0.9969, 0.3183], ["Si", 0.9936, 0.7454, 0.3151], ["Ge", 0.2599, 0.5086, 0.316], ["Si", 0.5068, 0.2514, 0.3184], ["Ge", 0.744, 0.9976, 0.3201], ["Si", 0.493, 0.7469, 0.3185], ["Ge", 0.7484, 0.5054, 0.3186], ["Si", 0.1236, 0.1264, 0.2776], ["Si", 0.3764, 0.3736, 0.2776], ["Si", 0.1236, 0.6264, 0.2776], ["Si", 0.3764, 0.8736, 0.2776], ["Si", 0.6236, 0.1264, 0.2776], ["Si", 0.8764, 0.3736, 0.2776], ["Si", 0.6236, 0.6264, 0.2776], ["Si", 0.8764, 0.8736, 0.2776], ["Si", 0.9986, 0.0014, 0.2388], ["Si", 0.2514, 0.2486, 0.2388], ["Si", 0.9986, 0.5014, 0.2388], ["Si", 0.2514, 0.7486, 0.2388], ["Si", 0.4986, 0.0014, 0.2388], ["Si", 0.7514, 0.2486, 0.2388], ["Si", 0.4986, 0.5014, 0.2388], ["Si", 0.7514, 0.7486, 0.2388], ["Ge", 0.1236, 0.3736, 0.1992], ["Si", 0.3764, 0.1264, 0.1992], ["Ge", 0.1236, 0.8736, 0.1992], ["Si", 0.3764, 0.6264, 0.1992], ["Ge", 0.6236, 0.3736, 0.1992], ["Si", 0.8764, 0.1264, 0.1992], ["Ge", 0.6236, 0.8736, 0.1992], ["Si", 0.8764, 0.6264, 0.1992], ["Si", 0.9986, 0.2486, 0.1586], ["Ge", 0.2514, 0.0014, 0.1586], ["Si", 0.9986, 0.7486, 0.1586], ["Ge", 0.2514, 0.5014, 0.1586], ["Si", 0.4986, 0.2486, 0.1586], ["Ge", 0.7514, 0.0014, 0.1586], ["Si", 0.4986, 0.7486, 0.1586], ["Ge", 0.7514, 0.5014, 0.1586], ["Si", 0.1236, 0.1264, 0.119], ["Si", 0.3764, 0.3736, 0.119], ["Si", 0.1236, 0.6264, 0.119], ["Si", 0.3764, 0.8736, 0.119], ["Si", 0.6236, 0.1264, 0.119], ["Si", 0.8764, 0.3736, 0.119], ["Si", 0.6236, 0.6264, 0.119], ["Si", 0.8764, 0.8736, 0.119], ["Si", 0.0059, 0.9985, 0.0792], ["Si", 0.2468, 0.2495, 0.0811], ["Si", 0.0021, 0.4997, 0.0803], ["Si", 0.2539, 0.7476, 0.078], ["Si", 0.4992, 0.9995, 0.079], ["Si", 0.755, 0.2463, 0.08], ["Si", 0.5017, 0.4996, 0.081], ["Si", 0.7439, 0.7594, 0.0813], ["Ge", 0.1195, 0.3671, 0.0391], ["Si", 0.3765, 0.1315, 0.0425], ["Ge", 0.1335, 0.8755, 0.0361], ["Si", 0.3851, 0.6237, 0.0393], ["Ge", 0.6269, 0.3716, 0.042], ["Si", 0.8862, 0.1282, 0.0402], ["Ge", 0.619, 0.8761, 0.0355], ["Si", 0.882, 0.6416, 0.0472], ["Si", 0.0207, 0.225, 0.9965], ["Ge", 0.2456, 0.0317, 0.9964], ["Si", 0.9768, 0.7712, 0.0029], ["Ge", 0.2836, 0.4639, 0.0043], ["Si", 0.4882, 0.2619, 0.0038], ["Ge", 0.7799, 0.9864, 0.0005], ["Si", 0.5264, 0.7187, 0.9973], ["Ge", 0.7415, 0.5309, 0.0113], ["O", 0.9212, 0.2425, 0.8078], ["Ta", 0.0689, 0.8298, 0.4669], ["O", 0.4466, 0.808, 0.6559], ["O", 0.3994, 0.5882, 0.7583], ["O", 0.9993, 0.5465, 0.7006], ["O", 0.1243, 0.1303, 0.9826], ["O", 0.6345, 0.6247, 0.9865], ["Nb", 0.9321, 0.5596, 0.8631], ["O", 0.9572, 0.278, 0.9576], ["O", 0.5959, 0.7388, 0.8824], ["Ta", 0.035, 0.3538, 0.7836], ["O", 0.261, 0.6887, 0.9157], ["Ta", 0.6505, 0.1471, 0.926], ["O", 0.6889, 0.702, 0.5188], ["O", 0.9145, 0.4006, 0.4085], ["O", 0.6013, 0.5634, 0.6636], ["O", 0.3861, 0.6318, 0.8501], ["O", 0.8327, 0.4608, 0.6501], ["Ta", 0.7164, 0.5751, 0.6243], ["Nb", 0.946, 0.385, 0.6822], ["Ta", 0.5611, 0.0142, 0.7985], ["O", 0.3842, 0.2814, 0.6566], ["O", 0.4643, 0.7553, 0.4846], ["Ta", 0.3976, 0.6913, 0.8008], ["O", 0.8342, 0.6725, 0.8332], ["Ta", 0.6035, 0.2855, 0.7572], ["O", 0.4351, 0.9323, 0.4324], ["O", 0.0302, 0.4664, 0.9091], ["O", 0.6801, 0.9047, 0.8183], ["O", 0.5598, 0.4293, 0.7295], ["O", 0.4883, 0.3081, 0.5796], ["O", 0.7719, 0.2475, 0.4429], ["Nb", 0.4582, 0.1915, 0.6242], ["O", 0.5208, 0.8994, 0.5869], ["O", 0.3927, 0.3582, 0.9843], ["O", 0.3464, 0.5263, 0.6855], ["Nb", 0.5177, 0.9024, 0.6976], ["O", 0.5925, 0.9268, 0.5154], ["Ta", 0.8629, 0.3975, 0.9294], ["O", 0.0474, 0.6707, 0.8794], ["O", 0.711, 0.4537, 0.5828], ["O", 0.5265, 0.0085, 0.7462], ["O", 0.335, 0.8897, 0.7208], ["O", 0.6777, 0.9586, 0.6879], ["O", 0.5498, 0.0132, 0.9106], ["O", 0.9434, 0.3454, 0.7369], ["O", 0.373, 0.8699, 0.8829], ["O", 0.8811, 0.8676, 0.9854], ["O", 0.0337, 0.6978, 0.9656], ["Ta", 0.1465, 0.8543, 0.6902], ["Nb", 0.9043, 0.8613, 0.6197], ["O", 0.5289, 0.3289, 0.4386], ["O", 0.4349, 0.8636, 0.7959], ["O", 0.8809, 0.2209, 0.6733], ["O", 0.4775, 0.1125, 0.4844], ["O", 0.5129, 0.5509, 0.4376], ["Nb", 0.1632, 0.8514, 0.5456], ["O", 0.4647, 0.033, 0.6598], ["O", 0.0006, 0.4829, 0.8154], ["O", 0.7029, 0.7112, 0.441], ["O", 0.5463, 0.7394, 0.7182], ["O", 0.4672, 0.7572, 0.9557], ["O", 0.1357, 0.7239, 0.5139], ["O", 0.8656, 0.3684, 0.8691], ["O", 0.1625, 0.449, 0.7503], ["Nb", 0.3828, 0.0275, 0.8989], ["O", 0.6241, 0.6806, 0.5923], ["O", 0.2339, 0.7561, 0.7925], ["Ta", 0.6814, 0.7445, 0.837], ["O", 0.8159, 0.5579, 0.902], ["O", 0.3507, 0.0834, 0.5981], ["O", 0.2061, 0.77, 0.439], ["O", 0.2085, 0.5035, 0.9607], ["Nb", 0.4285, 0.7009, 0.9045], ["O", 0.0378, 0.8619, 0.587], ["O", 0.2735, 0.1342, 0.8699], ["O", 0.4862, 0.2374, 0.9066], ["O", 0.6716, 0.1476, 0.796], ["O", 0.6417, 0.1846, 0.6339], ["O", 0.4627, 0.0802, 0.8376], ["O", 0.6095, 0.0874, 0.4194], ["O", 0.9932, 0.8443, 0.6686], ["O", 0.1745, 0.2712, 0.8023], ["O", 0.9346, 0.7433, 0.4495], ["Nb", 0.743, 0.1176, 0.6695], ["O", 0.4517, 0.2408, 0.781], ["O", 0.672, 0.1992, 0.7157], ["O", 0.2827, 0.8192, 0.5845], ["O", 0.5634, 0.1766, 0.9745], ["O", 0.1121, 0.9239, 0.7401], ["O", 0.1117, 0.5821, 0.4065], ["Ta", 0.2604, 0.9091, 0.7686], ["O", 0.8458, 0.0115, 0.6365], ["Ta", 0.4903, 0.5727, 0.7083], ["Ta", 0.1695, 0.515, 0.702], ["O", 0.7911, 0.8769, 0.575], ["O", 0.2264, 0.9333, 0.6512], ["O", 0.5476, 0.507, 0.5146], ["O", 0.6579, 0.2697, 0.5142], ["O", 0.0597, 0.9395, 0.5103], ["O", 0.5823, 0.6669, 0.8035], ["O", 0.3, 0.9297, 0.515], ["O", 0.7267, 0.1587, 0.8731], ["Ta", 0.379, 0.9187, 0.6183], ["O", 0.7615, 0.0524, 0.9533], ["O", 0.6258, 0.3823, 0.8548], ["O", 0.7143, 0.3157, 0.931], ["O", 0.3446, 0.3855, 0.4043], ["O", 0.8337, 0.7031, 0.629], ["O", 0.8473, 0.895, 0.4036], ["Ta", 0.1175, 0.6067, 0.9292], ["O", 0.7164, 0.3663, 0.7878], ["O", 0.3131, 0.019, 0.9484], ["O", 0.2693, 0.0591, 0.7916], ["O", 0.1858, 0.6929, 0.6968], ["O", 0.3659, 0.3574, 0.8471], ["O", 0.8419, 0.4887, 0.9736], ["Nb", 0.5994, 0.3852, 0.5477], ["Ta", 0.3222, 0.2034, 0.8215], ["Ta", 0.5851, 0.646, 0.4775], ["O", 0.4698, 0.5331, 0.9135], ["Nb", 0.4882, 0.3871, 0.8829], ["O", 0.0466, 0.9707, 0.4352], ["Ta", 0.4451, 0.9425, 0.4877], ["Nb", 0.7712, 0.2716, 0.8345], ["O", 0.115, 0.3809, 0.6693], ["Ta", 0.6457, 0.8191, 0.5575], ["Nb", 0.6083, 0.2075, 0.4607]]}, "definitions": "The barrier for holes is the channel's valence edge less the insulator's, and that for electrons is the insulator's conduction edge less the channel's. By our own rule, the glass's valence edge passes over one filled level for every 20 anions, which in oxides usually puts it 0.2 to 0.7 eV under the highest, and with nitrogen can put it further. Its conduction edge passes over up to as many empty levels that are spread over fewer than ten atoms.", "run_times": ["r²SCAN and HSE06 on the channel's crystal in our DFT code (8 atoms): 120 s on 16 vCPUs (Intel Xeon).", "melt, quench and vibrations of the glass with PET-MAD, 6 runs (98 atoms): 1,461 to 2,230 s each on 4 vCPUs (AMD EPYC).", "r²SCAN relaxation of the glass in our DFT code, 6 runs (98 atoms): 199 to 407 s each on 16 vCPUs (AMD EPYC).", "levels of the glass in our DFT code, once with HSE06 and twice with dielectric-dependent PBE0, 6 runs (98 atoms): 219 to 662 s each on 16 vCPUs (AMD EPYC, Intel Xeon).", "melt and quench of the insulator on the channel with PET-MAD, 10 runs (216 atoms): 791 to 1,218 s each on 16 vCPUs (AMD EPYC, Intel Xeon).", "r²SCAN relaxation of the stack in our DFT code, 10 runs (216 atoms): 225 to 637 s each on 16 vCPUs (AMD EPYC, Intel Xeon)."]}